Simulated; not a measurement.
{"property": "core-level binding energies and their shifts (XPS)", "surface": "bare Cu(111)", "species": "SO2Cl2 (sulfuryl chloride), after a reaction on the surface. It is split into O2S (bonded to the surface's Cu) and 2 × Cl (bonded to the surface's Cu). Within the adsorbate 2 S–Cl bonds opened.", "structure_from": "r²SCAN+rVV10 in our DFT code relaxed it, after a search with a learned potential. That search was for the whole adsorbate and met this product on the way, so other products may lie lower, and the barrier to it wasn't calculated. In that functional it lies at -4.43 eV from the clean slab and the free adsorbate.", "series": ["Core levels of the products of the adsorption of chlorinating gases on bare Cu(111), changing the gas", "Core levels of the products of the adsorption of compounds of S on bare Cu(111), changing the ligands", "Core levels of the products of the adsorption of the compounds MO2Cl2 on bare Cu(111), changing the central atom M", "Core levels of the products of the adsorption of SO2Cl2 on the metals, nitrides and oxides that meet in selective deposition, changing the surface"], "slab": "The slab was cut from the bulk crystal, with 4 atomic layers. The lowest 2 are held at the bulk's places. Here its cell has 64 Cu, S, 2 O and 2 Cl in all, on 0.88 nm², which makes 1.14 of the added species per nm².", "definition": "A binding energy is the energy that takes one electron out of that atom's core shell, with the other electrons relaxed and the nuclei held, as in the main line of an X-ray photoelectron spectrum (XPS). It counts from the Fermi level. For a shift from a gas, the clean face's work function is added. A shift is this line less the other, so that a positive one is a higher binding energy. Its initial-state part is the change in the depth of the shell's Kohn–Sham level without a hole, and its final-state part is the rest, which is negative where the hole is better screened. Satellites, multiplets and vibrations are left out.", "method": "Plane-wave PAW DFT in VASP 6.6.1, in r²SCAN, RPBE and PBEsol, all on that one structure, with a cutoff of 450 eV, real-space projectors, Gaussian smearing of 0.15 eV, a shifted 4×4 mesh, and the Coulomb kernel cut off across the vacuum. The PAW files are Cu, S_GW, O and Cl_GW. Each energy is the difference of two self-consistent total energies, with and without the hole (ΔSCF). The hole is spherical and has no spin, and the rest of the core is frozen. The runs have no spin. The electron goes to the Fermi level. Our own classical correction, for a charge and its mirror image with the calculated dipole, takes out the repulsion of the hole's periodic images. Charges are Bader's, from critic2, and count the hole's own. They're only a rough guide to a shift, since a hole makes its atom's basin swell, and the border between two atoms of one element moves easily. So a species' gain of Bader electrons overstates what the hole draws from the slab, most of all where its atom is bonded to the surface. A bond here is a distance within about 0.4 Å of the sum of two covalent radii.", "scale": "The calculation gives only differences, so each functional is made to match one measured line of each element, which no shift depends on: Cl 2p3/2 at 207.39 eV in HCl gas (as given by Beach, 1985); O 1s at 539.9 eV in H2O gas (as given by Ozaki et al., 2016); S 2p3/2 at 170.2 eV in H2S gas (as given by Jolly, 1980); Cu 2p3/2 at 932.7 eV from the Fermi level in copper (as given by the X-Ray Data Booklet).", "known_errors": "Our lab check was on faces of metals, clean and with atoms or small molecules. r²SCAN missed 19 measured shifts of the substrate's own top atoms by 0.07 eV on average, or 20% of their mean size (RPBE by 0.06 eV and PBEsol by 0.06 eV), and by 0.1 at most, and had the right sign in 15 of the 15 of 0.2 eV or more. It missed 34 binding energies by 0.20 eV on average, or 0.05% (RPBE by 0.26 eV and PBEsol by 0.27 eV), and by 0.7 at most. In a change of those from one species or surface to another it missed by 0.29 eV, or 23% of the changes' mean size. That met our own marks. It had no case like this one, with such a species on this sort of substrate, so these values' errors may be larger. On the molecules by which we chose the PAW files, r²SCAN's shifts differed on average from those of all-electron PySCF, whose whole core relaxes, by 0.09 eV for Cl (3%; 7 molecules; 0.03 eV in the final-state part alone), 0.03 eV for O (2%; 8 molecules; 0.05 eV in the final-state part alone), 0.29 eV for S (6%; 6 molecules; 0.05 eV in the final-state part alone) and 0.09 eV for Cu (16%; 3 molecules; 0.10 eV in the final-state part alone). In tests on Al, Cu or Ru, a line moved by 0.02 eV on average and 0.07 at most with the holes twice as far apart, at the same coverage (6 holes, in PBEsol); by 0.01 eV on average and 0.02 at most with a finer k-mesh (6 holes, in PBEsol); by 0.04 eV on average and 0.14 at most with a cutoff of 600 eV and exact projectors (6 holes, in r²SCAN). At the top of a tall species the holes' distance moved one by 0.11 eV. No thicker slab of a metal was tested. No shift of a surface species from a free molecule was checked against measurements, and such a one also has the error of the face's vacuum level. The lines are for this coverage, and include the field of the species in the other cells. In three PBEsol tests outside metals, a quarter of the coverage moved a line by 0.14 to 0.37 eV, or 14 to 27% of the species' change to the vacuum level. A line also depends on its structure: bonds 0.02 Å shorter moved one molecule's Hf 4f by 0.22 eV.", "substrate": {"about": "Its own lines are of a hole in a supercell of 64 atoms of the bulk crystal, at the slab's calculated lattice. The scales' crystals have lattices of their own, so even a pure metal's line can differ a little from the one that sets its scale.", "binding_energy_eV": {"Cu 2p3/2": {"r²SCAN": 932.8, "RPBE": 932.81, "PBEsol": 932.81}}, "clean_face's_work_function_eV": {"r²SCAN": 4.85, "RPBE": 4.61, "PBEsol": 4.92}, "work_function_with_the_species_in_r²SCAN_eV": 4.8}, "lines": [{"line": "Cl 2p3/2", "atom": "Cl1", "which_is": "Cl, bonded to 3 Cu of the surface", "atoms_like_it_with_itself": 2, "bond_lengths_ang": {"surface Cu": [2.36, 2.38, 2.39]}, "height_over_the_clean_face's_outermost_heavy_atom_ang": 1.9, "binding_energy_eV": {"r²SCAN": 198.33, "RPBE": 198.39, "PBEsol": 198.43}, "shifts": [{"from": "free SO2Cl2's Cl bonded to S", "eV": {"r²SCAN": -4.14, "RPBE": -4.18, "PBEsol": -3.94}, "initial-state_part_in_r²SCAN_eV": -1.14, "final-state_part_in_r²SCAN_eV": -3.0}], "in_r²SCAN": {"bader_charge_without_and_with_the_hole_e": [-0.54, -0.02], "species'_gain_of_bader_electrons_with_the_hole": 0.62, "correction_for_the_hole's_images_already_included_eV": -0.01}}, {"line": "O 1s", "atom": "O2", "which_is": "O in O2S, bonded to S, and to Cu of the surface", "atoms_like_it_with_itself": 2, "bond_lengths_ang": {"S": [1.5], "surface Cu": [2.02]}, "height_over_the_clean_face's_outermost_heavy_atom_ang": 2.1, "binding_energy_eV": {"r²SCAN": 530.73, "RPBE": 530.75, "PBEsol": 530.95}, "shifts": [{"from": "free SO2Cl2's O bonded to S", "eV": {"r²SCAN": -3.93, "RPBE": -3.99, "PBEsol": -3.68}, "initial-state_part_in_r²SCAN_eV": 0.11, "final-state_part_in_r²SCAN_eV": -4.04}], "in_r²SCAN": {"bader_charge_without_and_with_the_hole_e": [-1.22, -0.8], "species'_gain_of_bader_electrons_with_the_hole": 0.9, "correction_for_the_hole's_images_already_included_eV": 0.0}}, {"line": "S 2p3/2", "atom": "S3", "which_is": "S in O2S, bonded to 2 O", "atoms_like_it_with_itself": 1, "bond_lengths_ang": {"O": [1.5, 1.5]}, "height_over_the_clean_face's_outermost_heavy_atom_ang": 2.9, "binding_energy_eV": {"r²SCAN": 163.7, "RPBE": 163.72, "PBEsol": 163.83}, "shifts": [{"from": "free SO2Cl2's S bonded to 2 O and 2 Cl", "eV": {"r²SCAN": -7.43, "RPBE": -7.24, "PBEsol": -6.85}, "initial-state_part_in_r²SCAN_eV": -2.84, "final-state_part_in_r²SCAN_eV": -4.59}], "in_r²SCAN": {"bader_charge_without_and_with_the_hole_e": [1.96, 1.43], "species'_gain_of_bader_electrons_with_the_hole": 1.09, "correction_for_the_hole's_images_already_included_eV": 0.0}}, {"line": "Cu 2p3/2", "atom": "Cu4", "which_is": "surface Cu bonded to 9 Cu, and to O of the species", "atoms_like_it_with_itself": 2, "bond_lengths_ang": {"Cu": "2.50 to 2.62", "species O": [2.02]}, "height_over_the_clean_face's_outermost_heavy_atom_ang": 0.1, "binding_energy_eV": {"r²SCAN": 932.54, "RPBE": 932.54, "PBEsol": 932.55}, "shifts": [{"from": "the substrate's own line", "eV": {"r²SCAN": -0.27, "RPBE": -0.27, "PBEsol": -0.26}, "initial-state_part_in_r²SCAN_eV": -0.28, "final-state_part_in_r²SCAN_eV": 0.01}], "in_r²SCAN": {"bader_charge_without_and_with_the_hole_e": [0.18, 0.68], "correction_for_the_hole's_images_already_included_eV": 0.0}}, {"line": "Cu 2p3/2", "atom": "Cu5", "which_is": "surface Cu bonded to 9 Cu, and to Cl of the species", "atoms_like_it_with_itself": 6, "bond_lengths_ang": {"Cu": "2.50 to 2.60", "species Cl": [2.39]}, "height_over_the_clean_face's_outermost_heavy_atom_ang": 0.0, "binding_energy_eV": {"r²SCAN": 932.58, "RPBE": 932.58, "PBEsol": 932.58}, "shifts": [{"from": "the substrate's own line", "eV": {"r²SCAN": -0.23, "RPBE": -0.23, "PBEsol": -0.23}, "initial-state_part_in_r²SCAN_eV": -0.37, "final-state_part_in_r²SCAN_eV": 0.14}], "in_r²SCAN": {"bader_charge_without_and_with_the_hole_e": [0.14, 0.63], "range_of_the_like_atoms'_initial-state_shifts_from_this_one_eV": [-0.04, 0.02], "correction_for_the_hole's_images_already_included_eV": 0.0}}], "agreement_of_the_functionals": {"shifts_whose_sign_they_agree_on": 5, "shifts_whose_sign_they_disagree_on": 0, "their_mean_span": "0.23 eV, or 7% of the shifts' mean size"}, "clean_face's_top_atoms'_binding_energies_in_r²SCAN_eV": ["Cu bonded to 9 Cu, 0.0 Å deep: 932.48", "Cu bonded to 12 Cu, 2.0 Å deep: 932.77"], "structure": {"about": "In Å, with z along the outward normal. The atoms with lines are numbered, and the rest of the species and the slab's nearest atoms follow.", "cell_ang": [[10.07, 0.0, 0.0], [-5.035, 8.721, 0.0], [0.0, 0.0, 20.0]], "atoms": ["Cl1 0.00 0.00 0.00", "O2 0.04 -3.27 0.18", "S3 1.21 -2.88 1.02", "Cu4 -0.06 -3.01 -1.82", "Cu5 -1.30 -0.81 -1.83", "O 2.43 -2.65 0.18", "Cl 2.50 -5.93 -0.02", "Cu 2.53 -2.91 -1.82", "Cu 2.46 -7.37 -1.86", "Cu 0.02 1.44 -1.87", "Cu 1.26 -0.74 -1.88", "Cu 3.80 -5.11 -1.83", "Cu 1.20 -5.17 -1.87", "Cu -1.26 -2.23 -3.88", "Cu -2.52 -0.05 -3.88", "Cu 0.00 -4.42 -3.89", "Cu -1.31 -5.17 -1.91", "Cu -2.57 -2.97 -1.90", "Cu -3.82 -0.80 -1.90", "Cu 1.24 -2.24 -3.86", "Cu -0.02 -0.06 -3.91", "Cu -1.25 -9.47 -1.91", "Cu -5.03 -2.95 -1.90", "Cu -2.51 -7.30 -1.91", "Cu -0.05 -7.34 -1.92", "Cu -2.53 -4.41 -3.93", "Cu 2.50 -4.41 -3.87", "Cu -3.79 -2.24 -3.93", "Cu -1.27 2.12 -3.89"]}, "run_times": ["the ground state of a slab in VASP, in PBEsol and then RPBE and then r²SCAN (69 atoms): 1,692 s on 16 vCPUs (AMD EPYC).", "a core hole of a slab in VASP, in PBEsol and then RPBE and then r²SCAN, 5 runs (69 atoms): 1,909 to 2,237 s each on 16 vCPUs (AMD EPYC)."]}